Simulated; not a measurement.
{"formula": "InGeIrO6", "space_group": "P-31c", "property": "relaxed structure and formation energy", "method": {"name": "r²SCAN", "program": "Our DFT code, and our DFT code for spin–orbit coupling, in r²SCAN's locally collinear form", "known_error": "On oxides and halides in our tests, it missed measured formation enthalpies by 0.07 eV per atom and volumes by 1% on average. Its competing phases and elements may have used any of our builds. Put on one zero, their energies agreed within 0.13 meV per atom in nine of ten, but about one magnetic run in fifty ended in another state."}, "notes": ["A learned potential took the relaxation's first steps, and DFT finished it. No distortion of lower symmetry was looked for, except any that an order of spins or orbitals brings, so the crystal may be unstable against one.", "The values with spin–orbit coupling rest on a further run, with no atom moved and the spins started along c. All the others leave it out. In our tests on six compounds, our DFT code and VASP differed by 0.01 eV per atom on average in the coupling's effect on the formation energy.", "The hull is built from a list of measured and predicted phases of these elements, in the same method. Most of those were relaxed by a learned potential and then loosely by DFT, which in a few left the potential's cell as it was.", "In our tests the cohesive energies of 22 transition metals missed by 0.4 eV per atom on average, and a compound carries its elements' errors in proportion.", "Our list of phases has no other structure of this formula, so none was compared.", "With spin–orbit coupling a gap in r²SCAN is usually too narrow, so it needn't be nearer the real one than the gap without.", "The magnetic orders were compared without spin–orbit coupling, which is strong on Ir, and can change which is lowest.", "r²SCAN can choose the wrong magnetic order, or give one to a crystal that really has none."], "caution": "Some of these results are doubtful; see the notes after them.", "values": {"formation_energy_eV_per_atom": -1.406, "energy_above_hull_meV_per_atom": 37, "cohesive_energy_eV_per_atom": 4.79, "band_gap_eV": 0.15, "gap_is_direct": false, "least_direct_gap_eV": 0.17, "density_g_per_cm3": 7.88, "volume_Å3_per_atom": 11.13, "magnetic_order": "antiferromagnetic", "kind_of_order_is_decided_in_this_method": true, "net_moment_μB_per_formula_unit": 0.0, "formation_energy_with_spin_orbit_eV_per_atom": -1.419, "band_gap_with_spin_orbit_eV": 0.0, "dimensions_of_bonding": 3, "is_polar": false, "nearest_neighbours_Å": {"Ge–O": 1.89, "Ir–O": 1.96, "In–O": 2.19}, "neighbours": {"In": "6 O at 2.19 Å [InO₆ octahedron]", "Ge": "6 O at 1.89 Å [GeO₆ octahedron, angles 83 to 93°]", "Ir": "6 O at 1.96 Å [IrO₆ octahedron, angles 80 to 95°]", "O": "1 Ge at 1.89 Å, 1 Ir at 1.96 Å and 1 In at 2.19 Å"}, "shortest_distances_of_other_pairs_Å": {"Ge–Ir": 2.92, "In–Ge": 3.69, "In–Ir": 3.69}, "lowest_mixture_of_other_formulas": [{"formula": "In2Ge2O7", "space_group": "Fd-3m", "share_of_atoms": 0.611, "formation_energy_eV_per_atom": -1.841, "structure_is_from": "the Materials Project"}, {"formula": "IrO2", "space_group": "P4_2/mnm", "share_of_atoms": 0.333, "formation_energy_eV_per_atom": -0.949, "structure_is_from": "the Materials Project"}, {"formula": "O2", "space_group": "C2/m", "share_of_atoms": 0.056, "formation_energy_eV_per_atom": -0.028, "structure_is_from": "the Materials Project"}], "energy_above_that_mixture_meV_per_atom": 37}, "structure": {"cell": {"a": 5.054, "c": 9.058}, "sites": [["In", "2b", 0, 0, 0], ["Ge", "2c", "1/3", "2/3", 0.25], ["Ir", "2d", "2/3", "1/3", 0.25], ["O", "12i", 0.0095, 0.3615, 0.1367]], "relaxed_in": "r²SCAN", "before_relaxation": {"source": "a calculated one from the Alexandria database", "space_group": "P-31c", "cell": {"a": 5.128, "c": 9.184}, "sites": [["In", "2b", 0, 0, 0], ["Ge", "2c", "1/3", "2/3", 0.25], ["Ir", "2d", "2/3", "1/3", 0.25], ["O", "12i", 0.0083, 0.362, 0.1366]]}}, "notes_on_the_results": {"notes": ["Through its 6 O, In shares corners with 6 Ge and 6 Ir. Through its 6 O, Ge shares edges with 3 Ir, and corners with 6 In. Through its 6 O, Ir shares edges with 3 Ge, and corners with 6 In.", "The formation energy is relative to tetragonal In, diamond Ge, fcc Ir and O₂ molecules.", "The In₂Ge₂O₇ in the mixture lies 4 meV per atom below a measured form, which is in space group C2/m (COD 8100988).", "The band gap is indirect, from a point near k = (0.33, 0.33, 0.26) to a point near k = (0.15, 0.15, 0.08). The least direct gap lies at a point near k = (0.3, −0.15, 0.01). Here k is in the reciprocal axes of the conventional cell.", "With spin–orbit coupling any gap is at most 0.02 eV.", "Without a U, the gap in r²SCAN of a compound with moments on an open d shell can be several times too narrow.", "By the formula's charges, its Ir has four 5d electrons, and in an octahedron spin–orbit coupling usually leaves such an ion with no moment (J = 0). So the real crystal may well have no moments on Ir, and no order of them. In our tests K₂OsBr₆ and Ba₂YIrO₆ kept their moments even with the coupling, though both are really non-magnetic (Warzanowski et al., doi:10.1103/PhysRevB.108.125120, 2023; and Hammerath et al., arXiv:1707.06027, 2017).", "The two runs' gaps are none with the coupling and 0.16 eV without it, where one under 0.05 eV counts as none.", "With spin–orbit coupling, Ir's spin density can point many ways within each atom, and r²SCAN has no unique form for that. The run with it takes the locally collinear form, which follows the spin's direction at each point. The gap and Ir's spin can depend strongly on that choice, and on the code. The projected form, which is our DFT code's default and takes only the spin along one axis, tends to give narrower gaps, and the multicollinear form wider ones. None is known to be the most accurate. We haven't tested this form's energies or densities of states against another code."]}, "run_times": {"relaxation_and_ground_state": ["The learned potential PET-MAD, first guess at the structure, which DFT may not use (18 atoms): 11 s on 4 vCPUs (AMD EPYC).", "Our DFT code, r²SCAN single point, 2 runs (18 atoms): 11 s (48 k-points, spin-polarised) and 12 s (196 k-points, light settings) on 4 vCPUs (AMD EPYC).", "Our DFT code, r²SCAN single point, 10 runs (spin-polarised): from 8 s (18 atoms, 196 k-points, light settings) to 91 s (36 atoms, 300 k-points) on 16 vCPUs (AMD EPYC), summing to 4.3 min.", "Our DFT code, r²SCAN relaxation, 3 runs (spin-polarised): from 20 s (18 atoms, 320 k-points, 6 steps) to 86 s (36 atoms, 100 k-points, 9 steps) on 16 vCPUs (AMD EPYC), summing to 2.6 min.", "Our DFT code, r²SCAN single point with band energies, 4 runs (18 atoms, 600 k-points, spin-polarised): from 31 s (bands at 12 k-points) to 42 s (bands at 74 k-points) on 16 vCPUs (AMD EPYC), summing to 2.4 min.", "Our DFT code, r²SCAN single point with band energies (18 atoms, 75 k-points, bands at 12 k-points, spin-polarised): 33 s on 4 vCPUs (Intel Xeon).", "Our DFT code, r²SCAN+SOC single point with band energies (18 atoms, 75 k-points, bands at 12 k-points, with a search for the band edges over many further k-points): 6.1 min on 4 vCPUs (Intel Xeon).", "Together these used 3.0 vCPU-hours."]}}